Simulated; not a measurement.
{"formula": "MnCo3Ga2", "space_group": "Cmmm", "property": "altermagnetism and spin splitting", "method": {"name": "r²SCAN", "program": "dft", "known_error": "Its classing of a given order agreed with a second analysis for all 137 antiferromagnets in our tests, so it is as sure as the calculated order and structure."}, "notes": ["The remaining notes are on the crystal's structure and ground state.", "r²SCAN puts the magnetic metals Cr, Fe and Co too low in energy beside many of their compounds, so one that has been made can seem unstable, most of all where that element is among its competing phases.", "r²SCAN can give a metal moments that are too large, or that the real one lacks, and can choose the wrong order."], "values": {"is_altermagnet": false, "largest_spin_moment_within_a_sphere_μB": 3.36}, "structure": {"cell": {"a": 3.989, "b": 11.938, "c": 2.967}, "sites": [["Mn", "2a", 0, 0, 0], ["Co", "2c", 0.5, 0, 0.5], ["Co", "4j", 0, 0.1702, 0.5], ["Ga", "4i", 0, 0.339, 0]], "relaxed_in": "r²SCAN", "starting_structure": "a calculated one from the Alexandria database"}, "ground_state": {"method": "r²SCAN", "program": "dft", "energy_above_hull_meV_per_atom": 14, "magnetic_order": "antiferromagnetic"}, "notes_on_the_results": {"notes": ["In the calculated order, spins are parallel out to 2.52 Å, and opposed in all of the Co2–Co2 pairs at 2.76 Å and in none of the Co1–Co2 pairs at 2.85 Å. An element's sites are numbered as they come in the structure. The real crystal's pattern can be another.", "It isn't an altermagnet, since a translation takes one spin's atoms to the other's, which makes the two spins' bands the same at every k-point. None of the orders that were searched is one.", "The remaining notes are on the crystal's structure and ground state.", "The crystal lies 14 meV per atom above another structure of this formula, one built by analogy with a form of TiCo₃Ga₂, in space group P-3m1."]}}